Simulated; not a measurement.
{"formula": "ScInS2", "space_group": "R3m", "property": "quasiparticle band gap", "method": {"name": "G₀W₀ from r²SCAN, without phonons or spin–orbit coupling, but for the values that name the coupling", "program": "dft", "known_error": "In our tests on 16 semiconductors with heavy atoms, none an oxide, G₀W₀ from r²SCAN missed the measured band gap by 0.2 eV on average without spin–orbit coupling, and by 0.13 with it."}, "notes": ["For the gap with spin–orbit coupling, each band edge is moved as the coupling moves it in r²SCAN.", "The DFT code gives the quasiparticle levels, and our own scripts extrapolate them in plane waves and k-points and interpolate them onto a denser mesh of k-points.", "Coordinates of k are in the reciprocal axes of the conventional cell."], "caution": "The crystal's structure or ground state is in some doubt; see the notes after the results.", "structure": {"cell": {"a": 3.733, "c": 22.582}, "sites": [["Sc", "3a", 0, 0, 0], ["In", "3a", 0, 0, 0.1703], ["S", "3a", 0, 0, 0.396], ["S", "3a", 0, 0, 0.6016]], "relaxed_in": "r²SCAN", "starting_structure": "a calculated one from the Alexandria database"}, "values": {"band_gap_eV": 1.27, "gap_type": "indirect", "valence_top_at": "zone-boundary point k = (0, 0, 1.5)", "conduction_bottom_at": "zone-boundary point k = (0, 0.5, 1)", "least_direct_gap_eV": 2.62, "least_direct_gap_at": "zone-boundary point k = (0, 0.5, 1)", "numerical_error_eV": 0.07, "quasiparticle_weight_at_valence_top": 0.76, "quasiparticle_weight_at_conduction_bottom": 0.76, "gap_between_the_same_states_in_r²SCAN_eV": 0.52, "gap_between_the_same_states_with_bare_exchange_eV": 6.6, "band_gap_with_spin_orbit_eV": 1.26, "least_direct_gap_with_spin_orbit_eV": 2.61}, "ground_state": {"method": "r²SCAN", "program": "dft", "energy_above_hull_meV_per_atom": 57, "band_gap_eV": 0.52, "magnetic_order": "none"}, "notes_on_the_results": {"notes": ["On 196 k-points, with the screening and the empty bands cut off at 100 eV, G₀W₀'s gap is an unconverged 1.14 eV. Extrapolating the mesh, from 128 and 196 points, changes that by +0.01 eV. Extrapolating the basis, by runs with harder PAW files and cutoffs of up to 260 eV on a coarser mesh, and by a remainder that is fitted to higher cutoffs in small cells, changes it by +0.11 eV. The numerical error is about ±0.07 eV, mostly from the basis.", "Spin–orbit coupling changes r²SCAN's gap by under 0.02 eV.", "The remaining notes are on the crystal's structure and ground state.", "Another structure of this formula, one built by analogy with a form of TlScS₂, in space group P6_3/mmc, lies 15 meV per atom below the crystal."]}, "run_times": {"this_property": ["G₀W₀@r²SCAN quasiparticle energies with their ground state, 6 runs (4 atoms): from 7 s (16 k-points, 224 bands, 100 eV screening cutoff) to 43 s (196 k-points, 224 bands, 100 eV screening cutoff) on 4 vCPUs (AMD EPYC), summing to 2.1 min.", "r²SCAN single point with band energies (4 atoms, 338 k-points, bands at 42 k-points): 9 s on 4 vCPUs (Intel Xeon).", "r²SCAN+SOC single point with band energies (4 atoms, 196 k-points, with a search for the band edges over many further k-points): 5 s on 16 vCPUs (AMD EPYC).", "Together these used 10 vCPU-minutes."]}}